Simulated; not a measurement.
{"formula": "Cu2(SO4)3", "space_group": "R-3", "property": "relaxed structure and formation energy", "method": {"name": "r²SCAN", "program": "dft", "known_error": "On oxides and halides in our tests, it missed measured formation enthalpies by 0.07 eV per atom and volumes by 1% on average. Its competing phases and elements may have used any of our builds. Put on one zero, their energies agreed within 0.13 meV per atom in nine of ten, but about one magnetic run in fifty ended in another state."}, "notes": ["A learned potential took the relaxation's first steps, and DFT finished it. No distortion of lower symmetry was looked for, except any that an order of spins or orbitals brings, so the crystal may be unstable against one.", "The hull is built from a list of measured and predicted phases of these elements, in the same method. Most of those were relaxed by a learned potential and then loosely by DFT, which in a few left the potential's cell as it was.", "In our tests the cohesive energies of 22 transition metals missed by 0.4 eV per atom on average, and a compound carries its elements' errors in proportion.", "A label such as Cu1 counts that element's sites, in the structure's order.", "The formation energy is relative to fcc Cu, orthorhombic S₈ and O₂ molecules.", "The relaxed crystal is itself among the listed phases, one from the Materials Project.", "r²SCAN can choose the wrong magnetic order, or give one to a crystal that really has none."], "caution": "Some of these results are doubtful; see the notes after them.", "values": {"formation_energy_eV_per_atom": -1.108, "energy_above_hull_meV_per_atom": 38, "cohesive_energy_eV_per_atom": 4.09, "band_gap_eV": 0.69, "gap_is_direct": false, "least_direct_gap_eV": 0.78, "density_g_per_cm3": 3.34, "volume_Å3_per_atom": 12.14, "magnetic_order": "ferromagnetic", "kind_of_order_is_decided_in_this_method": true, "net_moment_μB_per_formula_unit": 4.0, "dimensions_of_bonding": 3, "is_polar": false, "nearest_neighbours_Å": {"S–O": 1.47, "Cu–O": 1.95}, "neighbours": {"Cu1 and Cu2": "6 O at 1.95 to 2.00 Å [CuO₆ octahedron, angles 81 to 99°]", "S": "4 O (2 at 1.47, 1 at 1.48 and 1 at 1.49 Å)", "O1, O2, O3 and O4": "1 S at 1.47 to 1.49 Å and 1 Cu at 1.95 to 2.00 Å (S–O–Cu 131 to 148°)"}, "lowest_mixture_of_other_formulas": [{"formula": "CuS2O7", "space_group": "P-1", "share_of_atoms": 0.588, "formation_energy_eV_per_atom": -1.213, "structure_is_by_analogy": true}, {"formula": "CuSO4", "space_group": "Pnma", "share_of_atoms": 0.353, "formation_energy_eV_per_atom": -1.219, "structure_is_from": "the Materials Project"}, {"formula": "O2", "space_group": "C2/m", "share_of_atoms": 0.059, "formation_energy_eV_per_atom": -0.028, "structure_is_from": "the Materials Project"}], "energy_above_that_mixture_meV_per_atom": 38}, "structure": {"cell": {"a": 8.036, "c": 22.138}, "sites": [["Cu", "6c", 0, 0, 0.1449], ["Cu", "6c", 0, 0, 0.3448], ["S", "18f", 0, 0.2918, 0.2504], ["O", "18f", 0.0115, 0.2149, 0.1912], ["O", "18f", 0.0499, 0.8361, 0.0884], ["O", "18f", 0.0933, 0.8628, 0.3985], ["O", "18f", 0.0959, 0.8632, 0.7038]], "relaxed_in": "r²SCAN", "before_relaxation": {"source": "a calculated one from the Materials Project", "space_group": "R-3", "cell": {"a": 8.009, "c": 22.055}, "sites": [["Cu", "6c", 0, 0, 0.1446], ["Cu", "6c", 0, 0, 0.3452], ["S", "18f", 0.0004, 0.2922, 0.2505], ["O", "18f", 0.0114, 0.2142, 0.1914], ["O", "18f", 0.0503, 0.8361, 0.0882], ["O", "18f", 0.0939, 0.8638, 0.3989], ["O", "18f", 0.0949, 0.862, 0.7034]]}}, "notes_on_the_results": {"notes": ["Through its 6 O, each Cu shares corners with 6 S. Through its 4 O, S shares corners with 4 Cu.", "Learned potentials relaxed some other structures of this formula and put them higher, and DFT didn't calculate them, so one may still be lower. The nearest are in space groups P2_1/c and C2/c, and are estimated to lie about 10 and 45 meV per atom higher.", "The band gap is indirect, from the zone-boundary point k = (0, 0, 1.5) to the zone-boundary point k = (0.5, 0, 0.5). Both edges of the gap belong to the minority spin. The least direct gap within one spin lies at a point near k = (0.02, 0.46, 0.23). Here k is in the reciprocal axes of the conventional cell.", "Without a U, the gap in r²SCAN of a compound with moments on an open d shell can be several times too narrow."]}, "run_times": {"relaxation_and_ground_state": ["The learned potential PET-MAD, first guess at the structure, which DFT may not use (34 atoms): 13 s on 4 vCPUs (Intel Xeon).", "r²SCAN single point, 25 runs (spin-polarised): from 7 s (34 atoms, 3×3×3 k-mesh, light settings) to 87 s (68 atoms, 32 k-points, light settings) on 16 vCPUs, summing to 12 min.", "r²SCAN single point (34 atoms, 3×3×3 k-mesh, light settings): 12 s on 4 vCPUs (AMD EPYC).", "r²SCAN relaxation, 3 runs (spin-polarised): from 32 s (34 atoms, 4×4×4 k-mesh, 7 steps) to 56 s (68 atoms, 24 k-points, 5 steps) on 16 vCPUs (AMD EPYC), summing to 2.1 min.", "r²SCAN single point with band energies, 3 runs (34 atoms, 128 k-points, spin-polarised): from 24 s (bands at 15 k-points) to 47 s (bands at 69 k-points) on 16 vCPUs (AMD EPYC), summing to 1.8 min.", "Together these used 4.4 vCPU-hours."]}}